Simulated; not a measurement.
{"formula": "Ti2VGe", "space_group": "P4/mmm", "property": "magnetic ordering temperature, exchange couplings and magnons", "method": {"name": "r²SCAN linear response, with a classical Monte Carlo", "program": "The DFT code and UppASD 6.0.2"}, "notes": ["The spins are turned slightly, with all the electrons free to relax, and the energy is mapped on E = −Σ J e·e over pairs of unit vectors, so a positive J favours parallel spins.", "The model leaves out anisotropy, which can hold a collinear order against a small gain.", "The Curie–Weiss temperature is much rougher than an ordering temperature, and can have the wrong sign where couplings compete.", "A coupling's neighbours are the number of such pairs that an atom of its first site has, on average.", "The remaining notes are on the crystal's structure and ground state.", "r²SCAN can give a metal moments that are too large, or that the real one lacks, and can choose the wrong order."], "caution": "Some of these results are doubtful; see the notes after them.", "structure": {"cell": {"a": 3.32, "c": 5.625}, "sites": [["Ti", "2g", 0, 0, 0.2494], ["V", "1c", 0.5, 0.5, 0], ["Ge", "1d", 0.5, 0.5, 0.5]], "relaxed_in": "r²SCAN", "starting_structure": "a calculated one from the Alexandria database"}, "values": {"neel_temperature_K": null, "mean_field_temperature_K": null, "curie_weiss_temperature_K": -109, "model_keeps_the_order": false, "magnon_bandwidth_meV": null, "mean_spins_with_what_they_induce_μB": {"V": 1.1}, "chief_couplings": [{"pair": "V–V", "distance_Å": 3.32, "neighbours": 4, "spins": "parallel", "J_meV": -14.9}, {"pair": "V–V", "distance_Å": 4.69, "neighbours": 4, "spins": "parallel", "J_meV": 16.0}, {"pair": "V–V", "distance_Å": 5.62, "neighbours": 2, "spins": "opposed", "J_meV": -20.3}, {"pair": "V–V", "distance_Å": 6.53, "neighbours": 8, "spins": "opposed", "J_meV": -2.3}, {"pair": "V–V", "distance_Å": 6.64, "neighbours": 4, "spins": "parallel", "J_meV": -2.7}, {"pair": "V–V", "distance_Å": 7.42, "neighbours": 8, "spins": "parallel", "J_meV": 1.9}]}, "ground_state": {"method": "r²SCAN", "program": "dft", "energy_above_hull_meV_per_atom": 117, "magnetic_order": "antiferromagnetic"}, "notes_on_the_results": {"notes": ["With all its spins parallel, the crystal lies 15 meV per spin above this order in r²SCAN, which is far less than in the model. So its spins don't follow the model, and none of these values can be relied on.", "In this calculation it is a metal. The moment on Ti (0.32 μB) counts as induced, and not as a spin. Induced moments are by Hirshfeld's partitioning.", "All of one atom's couplings add up to: V +58.7 meV. In such a sum each counts as positive where it favours this order. The model fades them out between 12 and 24 Å, and each sum is of the faded ones, though the chief couplings are given whole. In the model, parallel spins lie 43 meV per spin above this order, with the structure held.", "Cooled in UppASD, the model ends in another collinear order, 30 meV per spin below this order. That gain is 50.9% of the cooled state's energy. In that state the V–V pairs at 3.32 Å that are parallel in this order have a mean cosine of −1.00, and the V–V pairs at 6.53 Å that are opposed in this order have a mean cosine of +1.00.", "In a classical Monte Carlo (UppASD) the cooled state orders at 305 K, against 463 K in mean field. Since that state isn't the collinear order that was calculated, neither of its temperatures is given as a value. Couplings from small turns may not hold so far from the calculated order, so they suggest only that turning some spins would lower it. Moments this small change their size as they turn, which the model leaves out, so the temperatures may be wrong by a factor of two or more.", "The response is on a k-mesh of 1,125 points, with a smearing of 0.1 eV.", "A metal's distant couplings converge slowly. In our test on 142 metals of up to 16 atoms, by the force theorem, a k-mesh 1.5 times as fine, with the couplings faded out by 36 Å, changed the mean-field temperature by a median 1%. It changed those stiffnesses and magnon speeds that we would give as values by a median 3%, and one in ten by over 14%, and it reversed the order's stability against small turns in 9 of the metals.", "The remaining notes are on the crystal's structure and ground state.", "Against the structure on which the magnetic orders were first compared, the lowest one's relaxation strains the crystal by up to 1.6%."]}, "run_times": {"this_property": ["r²SCAN single point (8 atoms, 128 k-points, spin-polarised, light settings): 7 s on 4 vCPUs (Intel Xeon).", "r²SCAN single point with exchange couplings (8 atoms, 1,125 k-points, spin-polarised): 10 min on 8 vCPUs (Intel Xeon).", "UppASD, classical Heisenberg Monte Carlo temperature scan with the model's ground state (2 spins and 944 couplings per cell, supercells of some thousands of spins): 8.6 min on 2 vCPUs (Intel Xeon).", "Together these used 99 vCPU-minutes."]}}